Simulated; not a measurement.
{"fragment": "Al(C2H5)(hfac)", "formula": "AlC7H6O2F6", "abbreviations": {"hfac": "hexafluoroacetylacetonate, C5HO2F6"}, "face": "η₂-CuAl(001)", "about": "Part of a network of reactions for the thermal atomic layer deposition of CuAl on itself. The slab was cut from the crystal at rev-vdW-DF2's lattice (a = 12.064, b = 4.085, c = 6.914 Å), and is 11.3 Å thick, with its lowest 70% of atoms held and Al and Cu outermost. That cell is monoclinic, with β = 124.9°. In rev-vdW-DF2 it had the lowest surface energy of 43 endings of 6 low-index faces that aren't polar, each in its smallest cell, at chemical potentials midway between those of the film's equilibria with its two neighbouring solids. In rev-vdW-DF2's tests of this slab with Cl, CO and an adatom, a finer k-mesh than the energies' moved an energy of adsorption by up to 0.02 eV (1.6%), a wider cell (where the site was the same) by 0.01 eV (1.1%), and more held layers by 0.05 eV (3.6%), where the percentages are of those energies' mean size. The film is taken to be this form of the crystal, though it may grow in another, or be amorphous.", "method": "Plane-wave PAW DFT. rev-vdW-DF2 made the structures and vibrations, from starts that learned potentials proposed, and r²SCAN+rVV10, optB88-vdW and RPBE are single points on those structures. optB88-vdW is close kin to rev-vdW-DF2, so their agreement shows little, and RPBE has no dispersion, so it binds large fragments too weakly. A star marks what is adsorbed. Each fragment is alone in its cell on a clean face, where a film that grows is crowded and rough. Energies are electronic, with no zero-point energy unless they say so. The slab is Al72Cu66, with its lowest 96 atoms held, in a cell of 1.48 nm² by 30 Å, with a dipole correction. Its k-mesh is 2×2 shifted for structures and 3×3 shifted for energies, which are extrapolated from a Gaussian smearing of 0.2 eV. Each energy had a search for lower electronic states. rev-vdW-DF2's also tested for a magnet, and the other methods have spin only where it found one. Free molecules and solids were relaxed in rev-vdW-DF2 too, in cells and meshes of their own, and each method has one cutoff for them and the slab. Atoms count as bonded within 1.22 times the sum of their covalent radii plus 0.1 Å, and hollows of different stacking aren't told apart. Wavenumbers are with the slab held still, so by the reduced mass the stretch of a bond to one of its atoms is too low, by up to about half where that atom is much the lighter.", "search": "The learned potential PET-MAD relaxed 112 starts, which were made by docking it at random sites. It then tried 96 changes to the lowest. Another learned potential relaxed 144 more starts. DFT relaxed 4 of the proposed structures.", "known_errors": ["Against 9 binding energies of H, O and small molecules on Ru, Rh and Ir, derived from measurements, the mean absolute error was 0.33 eV (29% of the mean size) in rev-vdW-DF2, 0.49 (43%) in r²SCAN+rVV10, 0.33 (29%) in optB88-vdW and 0.29 (25%) in RPBE. In rev-vdW-DF2, all of them were too strong. RPBE's error is mostly that of NH₃ and two alkanes, which it binds too weakly or not at all. In rev-vdW-DF2, 7 differences between them of over 0.2 eV (0.61 on average) were 25% off, and 100% had the right sign. So rev-vdW-DF2 missed our pass mark (0.2 eV and 25%, with differences under 50% off and 85% right in sign). Trends between faces are barely tested. No measured case had a halogen, a precursor or a large ligand, or was on Mo or a compound.", "In all 26 whole reactions that were checked against tabulated enthalpies (of metal halides, carbonyls and RuO₄), all four methods put the way from the gaseous precursor to the film too far uphill, by a mean 1.6 to 1.9 eV a molecule (47% to 57% of the mean size). Their spread doesn't show this error, and how it's shared among the steps is unknown.", "A random 75 early fragments were searched again, about three times as hard and from another seed. In rev-vdW-DF2 that found a state over 0.1 eV lower (3% of a mean formation energy) in 6 of them, by at most 0.8 eV. The larger ones among them had had about 50 to 65 starts on PET-MAD, where later ones have 112."], "first_starts_that_became_something_else_on_PET-MAD": {"Al(CF2C(O)CHC(CF3)O)(C2H5)* + F*": 27, "Al(CF2C(O)CHC(CF3)O)(C2H5)F*": 5, "Al(CF2C(O)CHC(CF2)O)(C2H5)F* + F*": 2, "Al(cyclo[C(CF3)(O)C(CF3)(O)CH])(C2H5)*": 2, "others": 5}, "formation_energy_eV": {"reaction": "Al(solid) + 7 CH4(g) + 2 H2O(g) + 6 HF(g) → Al(C2H5)(hfac)* + 16 H2(g)", "rev-vdW-DF2": 6.51, "r²SCAN+rVV10": 7.15, "optB88-vdW": 5.79, "RPBE": 10.27, "range": "4.48 eV, 60% of their mean size (1.36 eV without RPBE)", "signs": "agree"}, "in_rev-vdW-DF2": {"bonded": "Al to 2 Al and 1 Cu; O to 1 Al (×2); C to 1 Al", "bonds_to_the_slab_Å": {"Al1–Cu(s)": [2.38], "Al1–Al(s)": [2.89, 2.91], "O9–Al(s)": [1.94], "C10–Al(s)": [2.17], "O14–Al(s)": [1.9]}, "own_bonds_Å": {"Al1–C2": 1.96, "C2–C5": 1.54, "Al1–O9": 1.88, "O9–C10": 1.46, "C10–C11": 1.48, "C11–C13": 1.34, "Al1–O14": 1.9, "C13–O14": 1.38, "C13–C15": 1.5, "C15–F16": 1.38, "C15–F17": 1.35, "C15–F18": 1.35, "C10–C19": 1.52, "C19–F20": 1.36, "C19–F21": 1.37, "C19–F22": 1.36}, "bader_charge_e": -1.22, "bader_charges_e": {"Al1": 2.2, "C2": -0.66, "C5": 0.03, "O9": -1.41, "C10": 0.0, "C11": -0.03, "C13": 0.48, "O14": -1.45, "C15": 1.71, "F16": -0.65, "F17": -0.63, "F18": -0.62, "C19": 1.7, "F20": -0.64, "F21": -0.66, "F22": -0.62}, "work_function_eV": {"clean": 4.1, "with_it": 4.4}, "d_band_centre_of_the_bonded_atoms_when_clean_eV": -3.42, "largest_move_of_a_slab_atom_Å": 0.43, "structure_Å": "Al1 0.00 0.00 2.13; C2 0.90 0.32 3.84; H3 0.27 -0.11 4.64; H4 0.95 1.40 4.04; C5 2.30 -0.31 3.88; H6 2.96 0.12 3.10; H7 2.80 -0.14 4.84; H8 2.27 -1.40 3.71; O9 -1.75 0.63 1.88; C10 -2.91 -0.24 2.11; C11 -2.64 -1.50 2.83; H12 -3.45 -1.89 3.44; C13 -1.52 -2.25 2.73; O14 -0.44 -1.84 1.98; C15 -1.32 -3.56 3.42; F16 -1.12 -4.58 2.52; F17 -2.39 -3.91 4.17; F18 -0.23 -3.55 4.22; C19 -3.88 0.59 2.93; F20 -5.08 -0.02 3.06; F21 -4.10 1.83 2.40; F22 -3.42 0.83 4.20; Cu(s) 0.71 0.31 -0.13; Al(s) -0.06 -2.11 0.13; Al(s) -1.47 1.62 0.23; Al(s) -3.59 -1.01 0.20"}, "run_times": ["a search for a fragment's poses with the learned potential PET-MAD (160 atoms): 1,475 s on 16 vCPUs (AMD EPYC).", "relaxations with a learned potential, and not DFT (160 atoms): 45 s on one shared H100.", "rev-vdW-DF2 relaxation of a slab, 5 runs (138 to 160 atoms): 83 to 948 s each on 16 vCPUs (AMD EPYC, Intel Xeon).", "rev-vdW-DF2 single point on a slab, with a search for lower electronic states, 2 runs (138 atoms): 58 to 892 s each on 16 vCPUs (AMD EPYC, Intel Xeon).", "r²SCAN+rVV10 single point on a slab, with a search for lower electronic states, 2 runs (138 to 160 atoms): 311 to 357 s each on 16 vCPUs (AMD EPYC).", "optB88-vdW single point on a slab, with a search for lower electronic states, 2 runs (138 to 160 atoms): 105 to 238 s each on 16 vCPUs (AMD EPYC, Intel Xeon).", "RPBE single point on a slab, with a search for lower electronic states, 2 runs (138 to 160 atoms): 115 to 166 s each on 16 vCPUs (Intel Xeon).", "a run of the DFT code that needed more memory (160 atoms): 1,098 s on 16 vCPUs (Intel Xeon).", "rev-vdW-DF2 single point on a slab, with a search for lower electronic states (160 atoms): 367 s on 32 vCPUs (AMD EPYC).", "rev-vdW-DF2 force constants of an adsorbate by finite differences in the DFT code, 4 runs (160 atoms): 1,074 to 2,349 s each on 16 vCPUs (AMD EPYC, Intel Xeon)."]}